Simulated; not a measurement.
{"formula": "ZrRh", "space_group": "Cmcm", "property": "plasma frequency and Fermi velocity", "method": {"name": "r²SCAN", "program": "The DFT code and BoltzTraP2 26.3.1", "known_error": "In our tests on 28 metals, its plasma frequencies missed the measured ones by 13% in the median and were mostly too high, most of all in the magnets Fe and FeSn, at 1.7 and 2.6 times the measured."}, "notes": ["BoltzTraP2 interpolated the bands from 265 irreducible k-points. The sums over the Fermi surface are at 300 K, without spin–orbit coupling. The plasma frequency is Drude's, unscreened. All electrons are taken to have one mean free path λ, which isn't calculated. Correlations that make electrons heavier are left out."], "values": {"plasma_frequency_eV": 3.9, "rms_fermi_velocity_1e5_m_per_s": 5.16, "resistivity_times_mean_free_path_1e-16_ohm_m2": 17.3, "lowest_plasma_frequency_eV": 2.37, "highest_plasma_frequency_eV": 5.12, "resistivity_times_mean_free_path_along_best_axis_1e-16_ohm_m2": 10.3, "resistivity_times_mean_free_path_along_worst_axis_1e-16_ohm_m2": 42.2}, "structure": {"cell": {"a": 3.387, "b": 19.688, "c": 4.336}, "sites": [["Zr", "4c", 0, 0.0617, 0.25], ["Zr", "4c", 0, 0.8049, 0.25], ["Rh", "4c", 0, 0.4434, 0.25], ["Rh", "4c", 0, 0.6683, 0.25]], "relaxed_in": "r²SCAN", "starting_structure": "a calculated one from the Materials Project"}, "ground_state": {"method": "r²SCAN", "program": "dft", "energy_above_hull_meV_per_atom": 0, "magnetic_order": "none"}, "notes_on_the_results": {"notes": ["The plasma frequency is 5.12 eV along a, 3.73 along c and 2.37 along b, with a root mean square of 3.90.", "The resistivity times λ is 10.3 × 10⁻¹⁶ Ω m² along a, 19.0 along c and 42.2 along b, with a harmonic mean of 17.3."]}, "run_times": {"this_property": ["r²SCAN single point with band energies (8 atoms, 384 k-points, bands at 108 k-points): 25 s on 4 vCPUs (AMD EPYC).", "r²SCAN single point with band energies, 2 runs (8 atoms, 384 k-points): 9 s (bands at 265 k-points) and 15 s (bands at 320 k-points) on 16 vCPUs (AMD EPYC).", "BoltzTraP2, band interpolation and Boltzmann transport, 2 runs (8 atoms, 6 bands): 5 s (108 irreducible k-points) and 6 s (265 irreducible k-points) on 4 vCPUs (AMD EPYC).", "Together these used 8.8 vCPU-minutes."]}}